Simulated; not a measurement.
{"formula": "Tl2Np2O7", "space_group": "C2/m", "property": "orbital make-up of the electronic states", "method": {"name": "r²SCAN+U (U = 1 eV on Np), with Löwdin's projections of the states", "program": "dft", "known_error": "We haven't tested it with a U on an f shell, and without a U another choice of orbitals often changes a share by 10 to 60% of itself, and typically moves a centre by 0.1 eV, or by 0.3 for an early metal's d and 0.7 for a metal's p."}, "notes": ["The DFT code projects the states on free atoms' orbitals, made orthogonal by Löwdin's method, and our own script averages over energy, so counts and shares are approximate.", "A shell's centre is the mean energy of the middle 80% of its filled states, over all its element's atoms, and its marks are the means around their 10% and 90% points. Its count includes its share of the bonds, so a formally empty shell has one too.", "What a shell has below the lowest energy that is counted, as in the 2s bands of N, O and F, is left out, so its count can be short.", "Energies are from the valence-band top, and states are counted down to −12 eV, or −17 for Tl 6s. A shell may have gaps between its marks, so its centre is a mean and needn't be a level. Weight in a distant band can pull a mark far out, and the centre too.", "The U lowers the filled states of the shell that it acts on and raises the empty ones, so these figures depend on its size.", "In reality the 5f states of Np are much changed by spin–orbit coupling and by correlation, which are left out, so their figures are only a rough guide.", "The shares of the highest filled and the lowest empty state are means over any states that are degenerate with them. Those within 0.3 eV can differ, since a flatter band nearby can outweigh that state.", "The rest of the states lies in shells that aren't named, such as most elements' outer s, or in no orbital, as between the atoms. Most metals' empty p shells aren't projected on, so their neighbours' counts and shares take in part of that weight.", "The d shell of Np is wide enough to take in part of the neighbours' states, so its weight in the filled states can be too high.", "These states are calculated without spin–orbit coupling, which would split Tl 6p.", "The remaining notes are on the crystal's structure and ground state.", "The ground state's moments on neptunium are the spins alone, without the orbital moments that spin–orbit coupling brings. The real moments on neptunium, and their order, may be quite different, or they may vanish.", "With spin–orbit coupling a gap in r²SCAN+U is usually too narrow, so it needn't be nearer the real one than the gap without.", "r²SCAN+U can choose the wrong magnetic order, or give one to a crystal that really has none."], "caution": "The crystal's structure or ground state is in some doubt; see the notes after the results.", "values": {"filled_shells": {"Tl 6s": {"electrons_per_atom": 1.8, "centre_eV": -2.99, "lower_mark_eV": -5.2, "upper_mark_eV": -0.8}, "Tl 6p": {"electrons_per_atom": 0.5, "centre_eV": -3.14, "lower_mark_eV": -4.9, "upper_mark_eV": -1.3}, "Np 6d": {"electrons_per_atom": 1.7, "centre_eV": -3.61, "lower_mark_eV": -5.0, "upper_mark_eV": -2.3}, "Np 5f": {"electrons_per_atom": 3.6, "centre_eV": -1.72, "lower_mark_eV": -3.3, "upper_mark_eV": -0.4}, "O 2p": {"electrons_per_atom": 4.5, "centre_eV": -2.6, "lower_mark_eV": -4.3, "upper_mark_eV": -0.9}}, "shares_within_0.3_eV_of_the_valence_band_top_percent": {"O 2p": 49, "Np 5f": 41, "Tl 6s": 5, "Tl 6p": 1, "the rest": 4}, "shares_within_0.3_eV_of_the_conduction_band_bottom_percent": {"Np 5f": 90, "O 2p": 5, "Np 6d": 2, "Tl 6p": 1, "the rest": 2}, "shares_of_the_highest_filled_state_percent": {"O 2p": 64, "Np 5f": 17, "Tl 6s": 12, "the rest": 7}, "shares_of_the_lowest_empty_state_percent": {"Np 5f": 96, "O 2p": 2, "Np 6d": 2}}, "structure": {"cell": {"a": 14.175, "b": 4.359, "c": 6.78, "beta": 111.61}, "sites": [["Tl", "4i", 0.3891, 0, 0.5568], ["Np", "4i", 0.1492, 0, 0.9964], ["O", "2a", 0, 0, 0], ["O", "4i", 0.1006, 0, 0.7071], ["O", "4i", 0.2008, 0, 0.2903], ["O", "4i", 0.3097, 0, 0.0039]], "relaxed_in": "r²SCAN+U (U = 1 eV on Np)", "starting_structure": "a calculated one, made by putting other elements into a structure from the Materials Project or the Crystallography Open Database and relaxing it with the learned potential PET-OMat"}, "ground_state": {"method": "r²SCAN+U", "program": "dft", "energy_above_hull_meV_per_atom": 28, "magnetic_order": "antiferromagnetic"}, "notes_on_the_results": {"notes": ["The remaining notes are on the crystal's structure and ground state.", "The crystal lies 28 meV per atom above another structure of this formula, one built by analogy with a form of K₂Np₂O₇, in space group Imma.", "The electrons with a U may settle in several states, and this is the lowest that a search found in this cell."]}, "run_times": {"this_property": ["r²SCAN+U single point with density of states (11 atoms, 144 k-points, 1,764-point k-mesh for the density of states, spin-polarised): 4.2 min on 16 vCPUs (Intel Xeon)."]}}